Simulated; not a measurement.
{"formula": "BaBiSbO6", "space_group": "P-31c", "property": "Raman spectrum", "method": {"name": "harmonic modes at Γ, from force constants, Born charges and Raman tensors by perturbation theory in r²SCAN, with Placzek's formula for a powder's areas at 532 nm and 300 K, off resonance", "program": "The DFT code, with our own scripts for the modes, their symmetries and their areas", "known_error": "In our tests on 40 insulators, half of 110 measured Raman lines were met within 1.4%, and nine in ten within 7%; the line of largest area was the one that is measured strongest in 8 of 10 crystals (whose spectra we took from memory), and no efficiency was set against a measured one."}, "notes": ["Strongest means of largest area. Widths aren't calculated, and a narrow line may stand taller.", "Only a few kinds of bond are examined in naming a mode's motion, so it may also stretch others.", "The vibrations are calculated without spin–orbit coupling, which can shift them with such heavy atoms.", "The remaining notes are on the crystal's structure and ground state.", "The gap in r²SCAN is typically 20 to 30% too narrow, by our tests."], "caution": "Some of these results are doubtful; see the notes after them.", "structure": {"cell": {"a": 5.469, "c": 11.574}, "sites": [["Ba", "2b", 0, 0, 0], ["Bi", "2c", "1/3", "2/3", 0.25], ["Sb", "2d", "2/3", "1/3", 0.25], ["O", "12i", 0.0149, 0.39, 0.6507]], "relaxed_in": "r²SCAN", "starting_structure": "a calculated one from the Alexandria database"}, "values": {"lines_allowed_by_symmetry": 11, "strongest_line_cm-1": 588, "strongest_line_percent_of_area": 72, "strongest_line_efficiency_1e-9_per_cm_per_sr": 690, "total_efficiency_1e-9_per_cm_per_sr": 950, "lines": [{"frequency_cm-1": 49, "symmetry": "Eg", "area_percent_of_strongest": null, "kinetic_energy_and_motion": "Bi 50%, Sb 28%, O 22%"}, {"frequency_cm-1": 179, "symmetry": "Eg", "area_percent_of_strongest": 7, "kinetic_energy_and_motion": "O 95%"}, {"frequency_cm-1": 251, "symmetry": "Eg", "area_percent_of_strongest": "<1", "kinetic_energy_and_motion": "O 41%, Bi 40%, Sb 20%"}, {"frequency_cm-1": 259, "symmetry": "A1g", "area_percent_of_strongest": "<1", "kinetic_energy_and_motion": "O 100%"}, {"frequency_cm-1": 284, "symmetry": "Eg", "area_percent_of_strongest": 9, "kinetic_energy_and_motion": "O 58%, Sb 39%"}, {"frequency_cm-1": 456, "symmetry": "Eg", "area_percent_of_strongest": 2, "kinetic_energy_and_motion": "O 99%; stretches Bi–O"}, {"frequency_cm-1": 482, "symmetry": "Eg", "area_percent_of_strongest": "<1", "kinetic_energy_and_motion": "O 89%; stretches Bi–O and Sb–O"}, {"frequency_cm-1": 509, "symmetry": "Eg", "area_percent_of_strongest": 1, "kinetic_energy_and_motion": "O 100%"}, {"frequency_cm-1": 588, "symmetry": "A1g", "area_percent_of_strongest": 100, "kinetic_energy_and_motion": "O 100%; stretches Bi–O"}, {"frequency_cm-1": 613, "symmetry": "Eg", "area_percent_of_strongest": 7, "kinetic_energy_and_motion": "O 96%; stretches Sb–O"}, {"frequency_cm-1": 639, "symmetry": "A1g", "area_percent_of_strongest": 10, "kinetic_energy_and_motion": "O 100%; stretches Sb–O"}], "optical_modes_by_where_symmetry_allows_them": {"Raman": "3A1g + 8Eg", "infrared": "5A2u + 9Eu", "neither Raman nor infrared": "4A1u + 5A2g"}, "mean_electronic_permittivity": 3.63}, "ground_state": {"method": "r²SCAN", "program": "dft", "energy_above_hull_meV_per_atom": 3, "magnetic_order": "none"}, "notes_on_the_results": {"notes": ["Its lines under 50 cm⁻¹ aren't counted among the strongest, in the shares or in the efficiencies. They lie close to the laser's own line, and their areas go nearly as the inverse square of an unsure frequency. As calculated, and in percent of the strongest line above 50 cm⁻¹, the area is under 1 at 49 cm⁻¹.", "In the vibration at 588 cm⁻¹, with the largest move of an atom taken as 0.1 Å, the first-order changes of length include +0.10 Å for Bi–O (2.11 Å long) and −0.06 Å for Ba–O (2.72 Å long).", "With a least direct gap of only 2.45 eV in r²SCAN, the Raman strengths are rough, and in our test a gap of 1.2 eV gave ZnO the wrong strongest line. They grow fast as a gap narrows, so any error in the gap shows in them, and a laser of 2.33 eV that is near the real gap, or above it, gives other strengths, by resonance.", "A separate calculation of its harmonic spectrum, by frozen waves, found no imaginary mode at its own wavevectors."]}, "run_times": {"this_property": ["r²SCAN DFPT Γ-point phonons, permittivity and Born charges with their ground state (18 atoms, 75 k-points, further k-points of its own for the field's response): 55 s on 16 vCPUs (AMD EPYC).", "r²SCAN DFPT Raman tensors and χ⁽²⁾ with their ground state (18 atoms, 50 k-points, further k-points of its own for the field's response): 47 s on 16 vCPUs (AMD EPYC).", "Together these used 27 vCPU-minutes."]}}